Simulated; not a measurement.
{"formula": "PdSe2O5", "space_group": "C2/c", "property": "point defect", "of": {"defect": "Er on Pd's site"}, "method": {"name": "DD-RSH-CAM supercell at one k-point, with the atoms held where r²SCAN+rVV10 left them after a search in PBEsol, and corrected for its size, with the 4f electrons of Er held in the core, as many as Er³⁺ has", "program": "VASP 6.6.1, with our DFT code for the band gap and the permittivities, and pydefect 0.10.1 for the correction", "known_error": "This sort of defect wasn't checked systematically, but donors' levels deeper than 0.1 eV were 0.4 eV from measured ones on average, and anion vacancies' 0.2 eV; any level at which the 4f shell of Er gains or loses an electron is missing, and so is any charge that needs one."}, "notes": ["Charges from +1 to −1 were calculated, in a supercell of 80 atoms whose images lie 10.4 Å apart. There, at one mean-value k-point, away from Γ, VASP relaxed seven defect structures with PBEsol, and then, with r²SCAN+rVV10, the best at each charge that the defect held. A relaxation stops, often at its first step in the second functional, once it is predicted to gain under 4 meV more in the first or 8 meV in the second, and that gain is counted. One that runs out of steps may have up to 50 meV left. The size correction (after Kumagai and Oba) uses a static permittivity of 5.7 to 8.3 by axis.", "The remaining notes are on the crystal's structure and ground state.", "In our tests on compounds of Rh, Ir, Pd, Pt or Au with oxygen or a halogen, the gap in r²SCAN+rVV10 was typically 30 to 50% narrower than HSE06's, which may itself be too wide."], "caution": "Some of these results are doubtful; see the notes after them.", "values": {"stable_charges": null, "transition_levels": null}, "structure": {"cell": {"a": 12.172, "b": 5.598, "c": 7.065, "beta": 107.59}, "sites": [["Pd", "4a", 0, 0, 0], ["Se", "8f", 0.1397, 0.4115, 0.3208], ["O", "4e", 0, 0.5509, 0.25], ["O", "8f", 0.1296, 0.2299, 0.1266], ["O", "8f", 0.1292, 0.2314, 0.5076]], "relaxed_in": "r²SCAN+rVV10", "starting_structure": "a measured one from the Crystallography Open Database"}, "ground_state": {"method": "r²SCAN+rVV10", "program": "our DFT code", "energy_above_hull_meV_per_atom": 0, "magnetic_order": "none"}, "notes_on_the_results": {"notes": ["VASP then ran DD-RSH-CAM on two of the defect's structures and on the perfect cell, with the atoms held. Those are the states that were stable in r²SCAN or might become so, and the hybrid hasn't tested any other charge. The valence-band top is the perfect cell's highest level, moved by r²SCAN's step from its k-point to the true top, and the gap of 4.8 eV is DD-RSH-CAM's by our DFT code. DD-RSH-CAM's share of exact exchange falls from 100% at short range to 23% at long range, which is the inverse of the crystal's electronic permittivity, and is half way between at 0.4 Å. Where a band edge is made of d levels whose shell isn't full, DD-RSH-CAM's gap can be far too wide: by 1 to 3 eV in the monoxides from MnO to NiO (Liu et al., 2020, J. Phys.: Condens. Matter 32, 015502). In our tests it is 0.7 eV too wide in TiO₂, whose shell is empty, and in LiCoO₂, whose cobalt has no moment, it is 6.5 eV where HSE06 gives 4.2.", "Its levels in DD-RSH-CAM aren't settled, since not every run finished soundly.", "Counting from the valence-band top, the study from r²SCAN+rVV10's energies, in HSE06's gap of 2.9 eV, has (+1/0) at 1.89 eV. That puts (+1/0) 0.96 eV below HSE06's conduction-band bottom. That study's energy at a charge of 0 isn't plain r²SCAN's, whose self-interaction tends to spread a carrier. The trapped electron's energy is taken from its orbital, as calculated in the same structure without that carrier.", "These further numbers aren't settled. DD-RSH-CAM has only a state at a charge of +1, and so no level."]}, "run_times": {"this_property": ["Our DFT code, r²SCAN DFPT permittivity and Born charges with their ground state (16 atoms, 120 k-points, further k-points of its own for the field's response): 45 s on 16 vCPUs (AMD EPYC).", "Our DFT code, RPA@r²SCAN dielectric matrix at one q-point with its ground state (16 atoms, 4 k-points, 957 empty bands, 150 eV screening cutoff): 22 s on 16 vCPUs (AMD EPYC).", "Our DFT code, DD-RSH-CAM single point (16 atoms, 75 k-points): 2.4 min on 16 vCPUs (AMD EPYC).", "Our DFT code, DD-RSH-CAM's screened stand-in single point with band energies (16 atoms, 75 k-points, bands at 2 k-points): 2.7 min on 16 vCPUs (AMD EPYC).", "Our DFT code, r²SCAN single point, 2 runs (16 atoms): 14 s (48 k-points) and 14 s (200 k-points) on 4 vCPUs.", "Our DFT code, r²SCAN single point with band energies (16 atoms, 48 k-points, bands at 88 k-points): 10 s on 16 vCPUs (AMD EPYC).", "Our DFT code, r²SCAN single point with band energies, 2 runs (16 atoms): 13 s (48 k-points, bands at 26 k-points) and 14 s (108 k-points, bands at 4 k-points) on 4 vCPUs.", "Our DFT code, HSE06 single point with band energies (16 atoms, 75 k-points, bands at 2 k-points): 1.8 min on 16 vCPUs (AMD EPYC).", "Our DFT code, r²SCAN DFPT Γ-point phonons, permittivity and Born charges with their ground state (16 atoms, 120 k-points, further k-points of its own for the field's response): 1.9 min on 16 vCPUs (AMD EPYC).", "pydefect, finite-size charge corrections, 13 runs: 2 to 4 s each on 4 vCPUs (AMD EPYC), summing to 39 s.", "Its runs, timed or not, include those on the perfect crystal, and the semilocal search for the defect's structures."]}}